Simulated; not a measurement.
{"material": "amorphous B₅₄Mg₃₄Si₁₂ oxide", "family": "silicate glasses and oxynitrides", "design": {"base": "B", "second": "Mg", "second_percent": 34, "third": "Si", "third_percent": 12, "fourth": null, "fourth_percent": 0, "nitrogen": 0}, "nominal_atomic_percent": {"B": 22.59, "Mg": 14.23, "O": 58.16, "Si": 5.02}, "method": "One cell of this glass, which learned potentials quenched from the melt and DFT then relaxed. One cell's values scatter about the glass's. Springs kept the hot anions from pairing. So fast a quench leaves more disorder than a real glass has, and the composition may really crystallise or unmix. VASP then calculated the cells in r²SCAN+rVV10 at one k-point, without spin. A cell counts as relaxed if no force is over 0.15 eV/Å. A learned potential proposes how the ions follow a strain or a field, and directions in which it slides are pinned. That can leave one cell's modulus a fifth too high. The moduli are Voigt's averages, an upper bound. Neighbours are counted within 1.32 times the cation's usual distance to its three nearest anions, and their means are over the cations. The mean bond length averages each kind of bond's median. The formation energy is from the elements' crystals and molecules, whose runs had their own cutoff and k-meshes, with no correction. The electrons' responses are plain r²SCAN's. The spectrum is of independent electrons on a finer mesh, with the empty bands raised by HSE06's shift. Tauc's line is fitted where α is 30,000 to 200,000 per cm, and no gap is given where it ends well below the cells' lowest transitions. The index is at 633 nm, from ε∞ in a finite field, with that spectrum's dispersion.", "check_against_measurements": {"summary": "Against measurements on dense films and bulk glasses of oxides and oxynitrides, this method's mean error, and its root-mean-square error in a change, were: density 1% low and 5% (45 cases); Young's modulus 18% low and 21% (29 cases); index 1% high and 3% (34 cases); dielectric constant κ 3% low and 37% (76 cases); Tauc gap 13% low and 23% (31 cases, and 1 with no value). Over amorphous materials of all sorts, they were 1% high and 2% for 50 bond lengths, and 1% high and 13% for 53 coordination numbers. No formation energy or thermal conductivity was compared.", "properties": {"density": {"bar": "met", "least_change_taken_as_resolved": "12%"}, "Young's modulus": {"bar": "missed, with an error in a change of 21% (23% among films), against a bar of 11% and 64% for predicting no change", "least_change_taken_as_resolved": "26%"}, "refractive index": {"bar": "missed, with an error in a change of 4.1% among films, against a bar of 3.5% and 19% for predicting no change", "least_change_taken_as_resolved": "7%"}, "dielectric constant κ": {"bar": "missed, with an error in a change of 37% (45% among films), against a bar of 15% and 90% for predicting no change", "least_change_taken_as_resolved": "57%"}, "Tauc gap": {"bar": "missed, with an error in a change of 23%, against a bar of 9% and 39% for predicting no change", "least_change_taken_as_resolved": "26%"}, "mean bond length": {"bar": "missed, with an error in a change of 2.7% among films, against a bar of 2% and 22% for predicting no change", "least_change_taken_as_resolved": "4%"}, "mean coordination number": {"bar": "missed, with an error in a change of 13% (15% among films), against a bar of 10% and 69% for predicting no change", "least_change_taken_as_resolved": "17%"}}}, "atoms_in_the_cell": {"B": 22, "Mg": 14, "O": 57, "Si": 5}, "density_g_per_cm3": 2.467, "youngs_modulus_gpa": 80.776, "mean_coordination": 3.805, "mean_bond_length_angstrom": 1.685, "formation_energy_ev_per_atom": -2.742, "static_dielectric_constant": 5.66, "refractive_index": 1.562, "tauc_gap_ev": 6.493, "bulk_modulus_gpa": 66.71, "shear_modulus_gpa": 31.111, "electronic_dielectric_constant": 2.408, "hse06_gap_between_levels_at_gamma_ev": 6.029, "failures": [], "structure_from_the_learned_potential": {"cubic_cell_side_angstrom": 10.327, "positions_angstrom": {"B": [[6.113, 9.555, 2.666], [0.053, 3.472, 7.648], [0.51, 0.818, 1.456], [10.203, 4.156, 3.225], [4.639, 0.291, 4.287], [3.05, 0.833, 8.937], [4.765, 2.446, 2.805], [6.93, 3.102, 10.227], [9.473, 6.788, 1.702], [2.422, 1.238, 6.472], [1.149, 6.167, 2.982], [2.335, 9.718, 4.817], [5.176, 7.415, 10.221], [4.679, 0.555, 6.814], [5.82, 5.907, 4.291], [9.14, 1.44, 6.756], [3.256, 5.323, 4.012], [8.683, 2.277, 4.383], [1.353, 9.276, 2.638], [6.511, 3.477, 4.523], [8.579, 10.174, 8.521], [0.881, 10.043, 8.94]], "Mg": [[8.565, 4.517, 5.92], [2.299, 3.255, 1.925], [4.482, 4.583, 0.5], [9.615, 10.257, 3.967], [9.99, 3.142, 0.254], [7.646, 8.312, 0.407], [7.991, 1.061, 1.489], [3.805, 7.597, 2.309], [7.067, 9.676, 5.842], [5.707, 8.035, 7.991], [1.616, 4.028, 5.325], [5.771, 0.186, 9.564], [7.556, 5.404, 9.622], [3.491, 0.224, 1.497]], "O": [[0.679, 3.69, 8.886], [4.251, 1.202, 3.179], [8.324, 0.405, 7.221], [5.832, 2.965, 3.507], [6.527, 7.076, 4.207], [8.198, 3.664, 0.048], [2.379, 8.939, 1.91], [9.463, 1.433, 5.425], [2.818, 4.041, 3.663], [8.509, 1.457, 3.309], [9.385, 3.566, 4.161], [7.301, 9.562, 1.963], [7.623, 9.722, 9.332], [1.081, 6.233, 9.309], [0.119, 4.313, 6.626], [6.006, 4.024, 9.825], [6.715, 1.762, 0.162], [4.988, 9.177, 2.037], [9.803, 1.316, 0.775], [4.653, 1.025, 5.553], [3.592, 9.57, 4.363], [9.88, 10.187, 8.864], [8.794, 6.473, 5.469], [4.827, 8.625, 9.684], [1.97, 0.044, 5.961], [2.458, 6.397, 3.221], [0.481, 5.278, 3.816], [3.911, 0.799, 9.915], [4.667, 6.842, 6.98], [1.677, 0.834, 8.99], [3.496, 0.981, 7.547], [9.516, 2.374, 7.67], [8.654, 6.822, 2.826], [0.257, 3.759, 2.016], [4.455, 6.596, 0.713], [4.298, 3.003, 1.695], [0.512, 6.771, 1.943], [5.61, 10.132, 7.388], [2.009, 7.226, 7.043], [1.454, 8.821, 8.988], [2.528, 4.321, 0.223], [1.244, 9.264, 4.06], [5.976, 10.039, 4.02], [8.445, 8.891, 4.588], [2.961, 4.973, 7.994], [1.743, 1.347, 1.627], [0.2, 9.911, 2.146], [7.34, 8.064, 6.971], [8.106, 5.534, 7.71], [8.919, 6.833, 0.492], [6.45, 7.016, 9.778], [2.027, 2.429, 6.262], [9.809, 7.629, 7.692], [4.617, 5.845, 3.683], [7.503, 2.787, 5.202], [2.977, 5.458, 5.453], [6.468, 4.816, 4.898]], "Si": [[3.261, 6.178, 6.88], [8.48, 6.954, 7.056], [8.145, 7.362, 4.245], [0.98, 7.452, 8.257], [1.884, 4.834, 9.196]]}}, "structure_relaxed_by_dft": {"cubic_cell_side_angstrom": 10.315, "positions_angstrom": {"B": [[6.113, 9.539, 2.667], [0.045, 3.482, 7.626], [0.51, 0.807, 1.448], [10.186, 4.15, 3.217], [4.626, 0.293, 4.29], [3.045, 0.854, 8.939], [4.752, 2.448, 2.814], [6.912, 3.093, 10.211], [9.467, 6.786, 1.693], [2.395, 1.24, 6.487], [1.155, 6.171, 2.984], [2.322, 9.687, 4.837], [5.167, 7.402, 10.211], [4.671, 0.571, 6.812], [5.817, 5.895, 4.296], [9.115, 1.444, 6.736], [3.26, 5.31, 4.007], [8.679, 2.269, 4.371], [1.348, 9.243, 2.646], [6.499, 3.463, 4.541], [8.556, 10.17, 8.492], [0.872, 10.049, 8.927]], "Mg": [[8.541, 4.513, 5.914], [2.299, 3.239, 1.913], [4.473, 4.574, 0.497], [9.607, 10.245, 3.968], [9.979, 3.137, 0.246], [7.647, 8.302, 0.401], [7.985, 1.057, 1.476], [3.806, 7.582, 2.304], [7.053, 9.666, 5.833], [5.714, 8.032, 7.981], [1.608, 4.027, 5.315], [5.76, 0.18, 9.553], [7.547, 5.392, 9.606], [3.49, 0.215, 1.499]], "O": [[0.675, 3.692, 8.867], [4.234, 1.197, 3.181], [8.279, 0.42, 7.198], [5.809, 2.963, 3.528], [6.521, 7.067, 4.204], [8.182, 3.656, 0.063], [2.384, 8.923, 1.922], [9.463, 1.42, 5.409], [2.809, 4.024, 3.652], [8.505, 1.456, 3.289], [9.365, 3.565, 4.154], [7.303, 9.547, 1.961], [7.616, 9.708, 9.323], [1.098, 6.234, 9.296], [0.117, 4.329, 6.606], [5.992, 4.02, 9.796], [6.696, 1.751, 0.159], [4.986, 9.164, 2.03], [9.796, 1.3, 0.75], [4.651, 1.039, 5.55], [3.585, 9.55, 4.383], [9.866, 10.196, 8.792], [8.786, 6.463, 5.454], [4.821, 8.615, 9.671], [1.953, 0.039, 5.975], [2.466, 6.395, 3.227], [0.479, 5.276, 3.806], [3.912, 0.808, 9.914], [4.698, 6.815, 6.969], [1.673, 0.849, 8.991], [3.484, 0.997, 7.546], [9.475, 2.395, 7.642], [8.641, 6.82, 2.814], [0.259, 3.745, 2.01], [4.446, 6.578, 0.716], [4.297, 3.004, 1.694], [0.519, 6.788, 1.95], [5.589, 10.113, 7.384], [2.043, 7.234, 7.038], [1.445, 8.824, 8.995], [2.524, 4.302, 0.221], [1.231, 9.232, 4.071], [5.968, 10.023, 4.023], [8.429, 8.889, 4.581], [2.971, 4.97, 7.989], [1.747, 1.333, 1.618], [0.199, 9.89, 2.147], [7.348, 8.063, 6.964], [8.111, 5.53, 7.703], [8.918, 6.82, 0.479], [6.448, 7.007, 9.773], [1.99, 2.428, 6.267], [9.824, 7.624, 7.659], [4.622, 5.825, 3.671], [7.495, 2.77, 5.212], [2.985, 5.44, 5.451], [6.463, 4.808, 4.917]], "Si": [[3.281, 6.166, 6.87], [8.487, 6.949, 7.043], [8.136, 7.36, 4.234], [1.0, 7.455, 8.245], [1.885, 4.826, 9.182]]}}, "run_times": ["melt and quench on the learned potential PET-MAD-S 1.6 (with VASP's single points, to correct its pressure), 6 runs (98 to 103 atoms): 4,554 to 5,441 s each on 4 vCPUs (AMD EPYC).", "r²SCAN+rVV10 relaxation in VASP, 6 runs (98 to 103 atoms): 169 to 595 s each on 16 vCPUs (AMD EPYC, Intel Xeon).", "r²SCAN response to a field in VASP, 4 runs (98 atoms): 343 to 894 s each on 16 vCPUs (AMD EPYC, Intel Xeon).", "r²SCAN+rVV10 force constants in VASP, 4 runs (98 atoms): 319 to 505 s each on 16 vCPUs (AMD EPYC, Intel Xeon).", "r²SCAN+rVV10 elastic constants in VASP, 5 runs (98 to 103 atoms): 552 to 757 s each on 16 vCPUs (AMD EPYC, Intel Xeon).", "HSE06 levels in VASP, 4 runs (98 atoms): 77 to 117 s each on 16 vCPUs (AMD EPYC, Intel Xeon).", "r²SCAN optical spectrum in VASP, 4 runs (98 atoms): 221 to 374 s each on 16 vCPUs (AMD EPYC, Intel Xeon).", "r²SCAN+rVV10 elastic constants in VASP, with no result: 684 s on 16 vCPUs (AMD EPYC)."]}